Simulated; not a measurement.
{"formula": "PuPt2", "space_group": "Fd-3m", "property": "relaxed structure and formation energy", "method": {"name": "r²SCAN", "program": "dft", "known_error": "On compounds of Pa to Cm in our tests, with or without rVV10, it missed over 50 measured formation enthalpies by 0.07 to 0.08 eV per atom and 147 volumes by 2.2% on average."}, "notes": ["A learned potential took the relaxation's first steps, and DFT finished it. No distortion of lower symmetry was looked for, except any that an order of spins or orbitals brings, so the crystal may be unstable against one.", "The values with spin–orbit coupling rest on a further run, with no atom moved and the spins started along c. All the others leave it out. With Pa to Cm we haven't tested the coupling's effect on the formation energy, which can differ much between functionals.", "The hull is built from a list of measured and predicted phases of these elements, in the same method. Most of those were relaxed by a learned potential and then loosely by DFT, which in a few left the potential's cell as it was.", "In our tests the cohesive energies of 22 transition metals missed by 0.4 eV per atom on average, and a compound carries its elements' errors in proportion.", "In our tests the cohesive energies of Th to Cm missed by up to 1 eV per atom.", "The density takes Pu's mass number as 244.", "The states at the Fermi level are averaged over about 0.1 eV.", "The formation energy is relative to distorted δ-Pu (not its usual form, antiferromagnetic in r²SCAN, unlike the real metal) and fcc Pt.", "A partly filled 5f shell has several states in r²SCAN, and a calculation can end in one that is up to 0.1 eV per atom above the lowest, with another gap and another ranking of the magnetic orders. In our tests, r²SCAN's volumes for metals with moments on plutonium ran from 6% too small to 10% too large.", "The moments on plutonium are the spins alone, without the orbital moment, which opposes the spin and is usually as large or larger. The real moments on plutonium, and their order, may be quite different, and in many such metals they vanish. With five 5f electrons plutonium's real moment is about 1 μB at most, and with six it is zero, so a larger spin here doesn't mean a larger real moment.", "Plutonium has no stable isotope, so this crystal is radioactive.", "DFT can miss strong correlation in the 5f bands of plutonium, so the real states at the Fermi level may be quite different.", "r²SCAN can give a metal moments that are too large, or that the real one lacks, and can choose the wrong order."], "caution": "Some of these results are doubtful; see the notes after them.", "structure": {"origin_choice": 2, "cell": {"a": 7.703}, "sites": [["Pu", "8a", 0.125, 0.125, 0.125], ["Pt", "16d", 0.5, 0.5, 0.5]], "relaxed_in": "r²SCAN", "before_relaxation": {"source": "a measured one from the Crystallography Open Database", "space_group": "Fd-3m", "origin_choice": 2, "cell": {"a": 7.633}, "sites": [["Pu", "8a", 0.125, 0.125, 0.125], ["Pt", "16d", 0.5, 0.5, 0.5]]}}, "values": {"formation_energy_eV_per_atom": -1.027, "energy_above_hull_meV_per_atom": 0, "cohesive_energy_eV_per_atom": 5.89, "band_gap_eV": 0.0, "states_at_fermi_level_per_eV_per_atom": 0.9, "unenhanced_sommerfeld_coefficient_mJ_per_K2_per_mol_of_atoms": 2.11, "density_g_per_cm3": 18.43, "volume_Å3_per_atom": 19.05, "magnetic_order": "ferromagnetic", "kind_of_order_is_decided_in_this_method": false, "net_moment_μB_per_formula_unit": 5.22, "formation_energy_with_spin_orbit_eV_per_atom": -1.007, "band_gap_with_spin_orbit_eV": 0.0, "states_at_fermi_level_with_spin_orbit_per_eV_per_atom": 0.75, "dimensions_of_bonding": 3, "is_polar": false, "nearest_neighbours_Å": {"Pt–Pt": 2.72, "Pu–Pt": 3.19}, "neighbours": {"Pu": "12 Pt at 3.19 Å and 4 Pu at 3.34 Å", "Pt": "6 Pt at 2.72 Å and 6 Pu at 3.19 Å [icosahedron]"}, "lowest_mixture_of_other_formulas": [{"formula": "Pu3Pt5", "space_group": "P-62m", "share_of_atoms": 0.667, "formation_energy_eV_per_atom": -1.02, "structure_is_by_analogy": true}, {"formula": "PuPt3", "space_group": "Pm-3m", "share_of_atoms": 0.333, "formation_energy_eV_per_atom": -0.874, "structure_is_from": "the Materials Project"}], "energy_above_that_mixture_meV_per_atom": -56}, "measured": ["Measured at an unlisted temperature: a = 7.633 Å (Erdmann and Keller, Inorganic and Nuclear Chemistry Letters 7, 675, 1971; COD 4343604). The relaxed volume is 2.8% larger.", "The measured magnetic order is ferromagnetic, down to 2 K, by magnetic susceptibility and resistivity (Harvey et al., Physical Review B, 1973).", "The measured Curie temperature is 6 ± 0.3 K, by magnetic susceptibility and resistivity (Harvey et al., Physical Review B, 1973).", "A real order can be non-collinear, or repeat over a longer distance than any of the few arrangements that are calculated.", "Measured: band gap 0 eV (MgCu2 type, metallic, no gap).", "Measured: formation enthalpy -190 kJ/mol (298 K, Knudsen effusion mass spectrometry).", "Measured: volume 18.53 Å³/atom (diffraction)."], "notes_on_the_results": {"notes": ["Another structure of this formula, one built by analogy in space group Cmcm, lies 46 meV per atom above the crystal.", "The relaxed crystal is itself among the listed phases, and the Materials Project or the COD lists a sample in its space group.", "The magnetic order is undecided, since an order that lay near or below parallel spins in rougher runs has no final run on this structure.", "A distortion to a lower symmetry strains the crystal by up to 0.5% and shifts atoms by up to 0.03 Å, which is averaged out in the structure that is given."]}, "run_times": {"relaxation_and_ground_state": ["r²SCAN single point, 7 runs (6 atoms, spin-polarised): from 13 s (5×5×5 k-mesh) to 2.7 min (9×9×9 k-mesh) on 4 vCPUs (AMD EPYC), summing to 5.0 min.", "r²SCAN single point, 8 runs (12 atoms, spin-polarised): from 15 s (256 k-points, light settings) to 3.2 min (216 k-points, light settings) on 16 vCPUs (AMD EPYC), summing to 7.0 min.", "r²SCAN relaxation (6 atoms, 7×7×7 k-mesh, spin-polarised, 5 steps): 64 s on 4 vCPUs (AMD EPYC).", "r²SCAN relaxation, 4 runs (12 atoms, spin-polarised): from 58 s (196 k-points, 6 steps) to 8.1 min (512 k-points, 6 steps) on 16 vCPUs (AMD EPYC), summing to 13 min.", "r²SCAN single point with band energies (6 atoms, 9×9×9 k-mesh, bands at 280 k-points, spin-polarised): 72 s on 16 vCPUs (AMD EPYC).", "r²SCAN single point with density of states (6 atoms, 6×6×6 k-mesh, 12×12×12 k-mesh for the density of states, spin-polarised): 29 s on 16 vCPUs (AMD EPYC).", "r²SCAN+SOC single point with density of states (6 atoms, 6×6×6 k-mesh, 12×12×12 k-mesh for the density of states): 4.7 min on 16 vCPUs (AMD EPYC).", "Together these used 7.5 vCPU-hours."]}}